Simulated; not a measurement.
{"formula": "Ta4NiPt", "space_group": "P4/mcc", "property": "optical response and colour of a metal", "method": {"name": "r²SCAN", "program": "dft", "known_error": "In our tests on 21 metals, its reflectance near 633 nm missed the measured one by 4 percentage points in the median, but by 19 to 28 in copper, TiN and AuAl₂, and in an earlier test by 38 in VN."}, "notes": ["The spectrum is that of independent particles, without local fields or spin–orbit coupling. The free electrons' damping isn't calculated, but taken as 0.1 eV. The transitions between bands are smeared by 0.1 eV, and their lifetimes, which would smooth peaks and dips, are left out.", "A reflectance is a flat surface's at normal incidence, and the colour is that of its mirror reflection in daylight. They and ε are means over polarisations. The film is free-standing and has that mean ε, and the sunlight is AM1.5G. The sphere is far smaller than the wavelength, and a value for a range is a mean over photon energy.", "The lowest plasmon is taken as the first energy at which ε₁ rises through zero with an ε₂ under 2, or under 5 if that zero is sharp. The strongest peak of energy loss can lie far higher. Over 8 eV ε₁ often grazes zero, so the plasmon can be many eV wide, and another zero could have counted. Its energy hasn't been tested against measurement."], "structure": {"cell": {"a": 6.282, "c": 5.028}, "sites": [["Ta", "8m", 0.1485, 0.3346, 0], ["Ni", "2a", 0, 0, 0.25], ["Pt", "2c", 0.5, 0.5, 0.25]], "relaxed_in": "r²SCAN", "starting_structure": "a calculated one from the Alexandria database"}, "values": {"unscreened_plasma_energy_of_free_electrons_eV": 3.28, "least_unscreened_plasma_energy_over_polarisations_eV": 2.84, "polarisation_of_plasmon_and_onset": "along c", "lowest_plasmon_eV": 17.98, "interband_onset_eV": null, "reflectance_percent": {"450 nm": 53, "550 nm": 54, "633 nm": 57, "650 nm": 57}, "permittivity_at_633_nm": {"ε1": 0.15, "ε2": 24}, "interband_ε2": {"0.5 eV": 70, "0.75 eV": 48, "1 eV": 40, "1.25 eV": 40, "1.5 eV": 34, "2 eV": 23, "3 eV": 17, "5 eV": 12}, "colour_CIELAB": {"L*": 79, "a*": 1, "b*": 2, "C*": 2}, "sunlight_absorbed_by_an_opaque_piece_percent": 41, "daylight_through_a_10_nm_film_percent": 20, "width_of_hyperbolic_range_eV": 0.0, "absorption_of_a_small_sphere_in_water_um2_per_um3": {"400 to 700 nm": 12, "700 to 1350 nm": 4.0}, "mean_interband_ε2_from_800_to_2500_nm": 44}, "ground_state": {"method": "r²SCAN", "program": "dft", "energy_above_hull_meV_per_atom": 58, "magnetic_order": "none"}, "notes_on_the_results": {"notes": ["The free electrons' plasma energy is 3.28 eV (2.8 across c and 4.0 along c). The plasmon is given for light polarised along c, where the crystal conducts best. That polarisation's ε₁ first rises through zero at 0.96 eV, but with an ε₂ of 42 that is too damped to count as a plasmon. The lowest zero that is sharp, or has little loss, is the plasmon at 17.98 eV.", "For light polarised along c, the ε₂ of the transitions between bands is already over 1 at 0.3 eV, the lowest energy that is looked at, so no onset is given. A clear window, in which it stays under 1 just above the plasmon, is looked for only where the plasmon lies under 5 eV.", "At 633 nm, by axis, ε is 0.72 + 24i across c and −0.99 + 24i along c.", "The absorption of a small sphere of it in water has no strong, clear peak between 0.5 and 5 eV, but rises to 44 μm² per μm³ by 5 eV. The sphere's plasmon needs ε₁ near −3.5 and a small ε₂.", "From 3.27 eV to 3.79 eV, ε₁ is negative for one polarisation and positive for another, and that is the widest of several such stretches. But to count as hyperbolic it has to be larger in size than ε₂ in both, and no such range is 0.05 eV wide. Within that stretch it comes nearest at 3.56 eV, where ε is 1.1 + 14i across c and −0.33 + 15i along c."]}, "run_times": {"this_property": ["r²SCAN single point with independent-particle optics (12 atoms, 300 k-points, 150-point k-mesh for the optics, 210 bands, k·p interpolation between the k-points): 2.9 min on 4 vCPUs (Intel Xeon)."]}}